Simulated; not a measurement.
{"formula": "TiNi4Zn5", "space_group": "P4/mmm", "property": "electric field gradients and quadrupole couplings", "method": {"name": "r²SCAN", "program": "our DFT code", "known_error": "In our tests on 74 crystals, none a known magnet or with a U, 83 quadrupole couplings lay typically 10% from the measured ones, but small ones can be far off, and in four salts with nearly degenerate d orbitals Fe's Mössbauer splittings were mostly 1.6 to 3 times too large."}, "notes": ["The gradients are for atoms at rest. Vzz is the tensor's principal value of largest size. A coupling is the size of eQVzz/h, for the isotope's tabulated quadrupole moment Q (Stone, IAEA, INDC(NDS)-0833, 2021). A site's number counts its element's sites in the structure's order.", "The gradients are those of the magnetic state, whose order, uneven filling of the orbitals or slight distortion can give a site a gradient or an asymmetry that the structure's symmetry forbids. Where it makes a site's atoms differ, the largest is given. An NQR line leaves out the hyperfine field of that order, which would split it.", "The remaining notes are on the crystal's structure and ground state.", "r²SCAN can give a metal moments that are too large, or that the real one lacks, and can choose the wrong order."], "caution": "Some of these results are doubtful; see the notes after them.", "values": {"sites": {"Ti": {"Vzz_1e21_V_per_m2": 2.06, "asymmetry": 0.0, "isotope": "49Ti", "quadrupole_coupling_size_MHz": 12.3, "highest_NQR_line_MHz": 2.63}, "Ni1": {"Vzz_1e21_V_per_m2": 1.05, "asymmetry": 0.0, "isotope": "61Ni", "quadrupole_coupling_size_MHz": 4.12, "highest_NQR_line_MHz": 2.06}, "Ni2": {"Vzz_1e21_V_per_m2": 0.54, "asymmetry": 0.0, "isotope": "61Ni", "quadrupole_coupling_size_MHz": 2.13, "highest_NQR_line_MHz": 1.06}, "Zn1": {"Vzz_1e21_V_per_m2": -0.65, "asymmetry": 0.0, "Vzz_axis": "along c", "isotope": "67Zn", "quadrupole_coupling_size_MHz": 1.91, "highest_NQR_line_MHz": 0.572}, "Zn2": {"Vzz_1e21_V_per_m2": -3.11, "asymmetry": 0.0, "Vzz_axis": "along c", "isotope": "67Zn", "quadrupole_coupling_size_MHz": 9.16, "highest_NQR_line_MHz": 2.75}, "Zn3": {"Vzz_1e21_V_per_m2": -0.8, "asymmetry": 0.0, "Vzz_axis": "along c", "isotope": "67Zn", "quadrupole_coupling_size_MHz": 2.35, "highest_NQR_line_MHz": 0.706}}}, "structure": {"cell": {"a": 2.756, "c": 16.217}, "sites": [["Ti", "1a", 0, 0, 0], ["Ni", "2g", 0, 0, 0.2176], ["Ni", "2g", 0, 0, 0.4059], ["Zn", "1d", 0.5, 0.5, 0.5], ["Zn", "2h", 0.5, 0.5, 0.1227], ["Zn", "2h", 0.5, 0.5, 0.3114]], "relaxed_in": "r²SCAN", "starting_structure": "a calculated one from the Alexandria database"}, "ground_state": {"method": "r²SCAN", "program": "our DFT code", "energy_above_hull_meV_per_atom": 58, "magnetic_order": "antiferromagnetic", "kind_of_order_is_decided_in_this_method": false}, "notes_on_the_results": {"notes": ["At Zn3, a coarser mesh of k-points changes the gradient by 6%.", "The gradient at Ni1 and Ni2 is less sure than the known error says. In our repeats of gradients over 0.3 × 10²¹ V/m² that passed our other checks, our DFT code's and VASP's sizes differed by over a quarter at 17 of 48 sites of Ni and 12 of 44 of Ir, against 4% of all others.", "At Ti, Ni1 and Ni2, a coarser mesh of k-points may change the gradient by up to a quarter, or by 0.04 × 10²¹ V/m² where it is small.", "The remaining notes are on the crystal's structure and ground state.", "The magnetic order is undecided, since the lowest states are too close to rank with confidence."]}, "run_times": {"this_property": ["Our DFT code, r²SCAN single point with electric field gradients, 2 runs (20 atoms, spin-polarised): 99 s (338 k-points) and 3.1 min (784 k-points) on 16 vCPUs (AMD EPYC)."]}}